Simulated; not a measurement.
{"formula": "CuPd2Se2", "space_group": "Ibam", "property": "relaxed structure and formation energy", "method": {"name": "r²SCAN", "program": "dft", "known_error": "On compounds other than oxides and halides in our tests, it missed measured formation enthalpies by 0.06 eV per atom and volumes by 1.6% on average. Its competing phases and elements may have used any of our builds. Put on one zero, their energies agreed within 0.13 meV per atom in nine of ten, but about one magnetic run in fifty ended in another state."}, "notes": ["A learned potential took the relaxation's first steps, and DFT finished it. No distortion of lower symmetry was looked for, except any that an order of spins or orbitals brings, so the crystal may be unstable against one.", "The hull is built from a list of measured and predicted phases of these elements, in the same method. Most of those were relaxed by a learned potential and then loosely by DFT, which in a few left the potential's cell as it was.", "In our tests the cohesive energies of 22 transition metals missed by 0.4 eV per atom on average, and a compound carries its elements' errors in proportion.", "The states at the Fermi level are averaged over about 0.1 eV.", "The formation energy is relative to fcc Cu, fcc Pd (ferromagnetic in r²SCAN, unlike the real metal; the moments lower that metal by about 10 meV per Pd atom) and trigonal Se.", "Our list of phases has no other structure of this formula, so none was compared."], "values": {"formation_energy_eV_per_atom": -0.196, "energy_above_hull_meV_per_atom": 120, "cohesive_energy_eV_per_atom": 3.63, "band_gap_eV": 0.0, "states_at_fermi_level_per_eV_per_atom": 0.81, "unenhanced_sommerfeld_coefficient_mJ_per_K2_per_mol_of_atoms": 1.9, "density_g_per_cm3": 8.61, "volume_Å3_per_atom": 16.76, "magnetic_order": "none", "dimensions_of_bonding": 3, "is_polar": false, "nearest_neighbours_Å": {"Cu–Cu": 2.45, "Cu–Se": 2.49, "Pd–Se": 2.51}, "neighbours": {"Cu": "2 Cu at 2.45 Å, 4 Se at 2.49 Å and 4 Pd at 2.89 Å [CuSe₄ tetrahedron, angles 99 to 121°]", "Pd": "5 Se at 2.51 to 2.97 Å, 2 Cu at 2.89 Å and 3 Pd at 2.94 Å", "Se": "2 Cu at 2.49 Å and 5 Pd at 2.51 to 2.97 Å"}, "lowest_mixture_of_other_formulas": [{"formula": "PdSe", "space_group": "P4_2/m", "share_of_atoms": 0.711, "formation_energy_eV_per_atom": -0.389, "structure_is_from": "the Materials Project"}, {"formula": "PdCu3", "space_group": "P4/mmm", "share_of_atoms": 0.178, "formation_energy_eV_per_atom": -0.102, "structure_is_from": "the Materials Project"}, {"formula": "Cu3Se2", "space_group": "P-42_1m", "share_of_atoms": 0.111, "formation_energy_eV_per_atom": -0.191, "structure_is_from": "the Materials Project"}], "energy_above_that_mixture_meV_per_atom": 120}, "structure": {"cell": {"a": 6.232, "b": 10.969, "c": 4.904}, "sites": [["Cu", "4a", 0, 0, 0.25], ["Pd", "8j", 0.1298, 0.388, 0], ["Se", "8j", 0.2312, 0.147, 0]], "relaxed_in": "r²SCAN", "before_relaxation": {"source": "a calculated one from the Alexandria database", "space_group": "Ibam", "cell": {"a": 6.279, "b": 10.956, "c": 4.97}, "sites": [["Cu", "4a", 0, 0, 0.25], ["Pd", "8j", 0.1312, 0.3895, 0], ["Se", "8j", 0.232, 0.1495, 0]]}}, "notes_on_the_results": {"notes": ["Through its 4 Se, Cu shares edges with 2 Cu and 4 Pd, and corners with 12 Pd. Through its 5 Se, Pd shares edges with 2 Cu and 7 Pd, and corners with 6 Cu and 6 Pd (Pd–Se–Pd 112 to 176°).", "No lower state came from starting with parallel or opposed spins."]}, "run_times": {"relaxation_and_ground_state": ["The learned potential PET-MAD, first guess at the structure, which DFT may not use (10 atoms): 11 s on 4 vCPUs (Intel Xeon).", "r²SCAN single point, 8 runs (10 atoms): from 14 s (240 k-points, light settings) to 31 s (240 k-points, spin-polarised, light settings) on 4 vCPUs (Intel Xeon), summing to 3.1 min.", "r²SCAN single point, 3 runs (spin-polarised, light settings): from 10 s (10 atoms, 240 k-points) to 20 s (20 atoms, 120 k-points) on 16 vCPUs (AMD EPYC), summing to 45 s.", "r²SCAN relaxation (10 atoms, 240 k-points, 9 steps): 12 s on 16 vCPUs (AMD EPYC).", "r²SCAN single point with band energies (10 atoms, 256 k-points, bands at 207 k-points): 14 s on 16 vCPUs (AMD EPYC).", "Together these used 32 vCPU-minutes."]}}